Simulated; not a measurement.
{"title": "Further dissociation, on bare anatase TiO₂(101): first Ti(NMe₂)₄ dissociates at its bond to NMe₂; and in this step the fragment gives NMe₂ to the face", "sort": "further dissociation", "process": "Steps of this sort occur in chemical vapour and atomic layer deposition. These molecules and this surface are one of many combinations that were calculated for comparison, and need not be a working process.", "equation": "Ti(NMe₂)₃* → Ti(NMe₂)₂* + NMe₂*", "notation": "A star marks what is bound to the surface. NMe₂ is dimethylamido.", "surface": "bare anatase TiO₂(101), carrying the product of Ti(NMe₂)₄ → Ti(NMe₂)₃* + NMe₂*. Its Ti atom is bonded to three O of the face's own", "molecules": ["Ti(NMe₂)₄, tetrakis(dimethylamido)titanium (TDMAT)"], "series": [{"series": "on several surfaces: first Ti(NMe₂)₄ dissociates at its bond to NMe₂; and in this step the fragment gives NMe₂ to the face", "what_changes": "the surface", "here": "bare anatase TiO₂(101)"}, {"series": "on bare anatase TiO₂(101): first M(NMe₂)₄ dissociates at its bond to NMe₂; and in this step the fragment gives NMe₂ to the face", "what_changes": "the central atom M", "here": "Ti"}, {"series": "on bare anatase TiO₂(101): first TiL₄ dissociates at its bond to L; and in this step the fragment gives L to the face", "what_changes": "the ligand L", "here": "NMe₂"}, {"series": "on bare anatase TiO₂(101): Ti(NMe₂)₄ loses one NMe₂ after another, the first as it arrives from the gas", "what_changes": "the number of ligands already lost", "here": 1}], "method": {"slab": "The slab was cut from the bulk crystal, with 4 corrugated layers, of which the lowest is held. Its back is bare and relaxed. The cell has r²SCAN+rVV10's own lattice constants. For this record DFT relaxed all but the 36 held atoms of the slab's 181 (Ti₄₉C₈H₂₄N₄O₉₆), in a periodic cell of 11.33 by 10.25 Å at 90° (1.16 nm²) that is 30 Å high. Any DFT that went into making the slab beforehand, as for its lattice constants, was done in our DFT code, another plane-wave PAW code.", "dft": "Plane-wave PAW DFT in VASP 6.6.1, with a cutoff of 500 eV, the Γ point alone, Gaussian smearing of 0.01 eV and a dipole correction. The PAW datasets are VASP's C_GW_new, H_GW, N_GW_new, O_GW_new and Ti_sv_GW, whose projectors are applied in real space on slabs. Structures were converged on r²SCAN+rVV10's own forces, to 0.03 eV/Å unless a doubt says otherwise, by our optimiser, in which a learned potential only chooses the next point. Each energy is then a single point from a fresh start, with its total moment held at a whole number. Where a closed shell on a slab had orbitals that polarise easily, or a narrow gap, a start with opposed moments was tried too, and a triplet if that won, if the gap was narrow or, in r²SCAN+rVV10, if one atom had filled and empty levels close together. A molecule with a small gap was tried at other total moments. Other methods began from r²SCAN+rVV10's moments, and on a slab kept an open shell's total. The lowest state is given, and that search can miss a lower one. The values in HSE06-D3(BJ), rev-vdW-DF2 and RPBE are such single points on r²SCAN+rVV10's structures, and not those methods' own minima or saddles. RPBE has no dispersion term, so can put a state that dispersion binds, as it does a large adsorbed molecule, far too high. The values on a finer k-mesh are single points on the same structures. Short launches in RPBE start each run, seed its spins, and print the charges of r²SCAN+rVV10's orbitals, which they then hold still. Their energies and forces, of which VASP can warn, aren't used.", "search": "Paths were searched with the potential PET-MAD (PET-MAD-S 1.6, learned from r²SCAN without spin), with D3(BJ) added. From 15 choices of reacting atoms it relaxed 195 poses with the bonds half made, tried to climb from 32 of them to saddles, and drove the bonds from 20 other starts, and found 18 paths, repeats included. The choices were of these sorts: towards a Ti atom bonded to one N and five O, with the Ti brought to an O atom bonded to three Ti; towards a Ti atom bonded to one N and five O, with the Ti brought to an O atom bonded to two Ti; towards a Ti atom bonded to one N and five O; towards a Ti atom bonded to five O, with the Ti brought to an O atom bonded to three Ti; towards a Ti atom bonded to five O, with the Ti brought to an O atom bonded to two Ti; towards a Ti atom bonded to five O. A second learned potential made 179 further searches for saddles. 3 of the lowest paths were then tried in DFT. The record gives one that runs downhill from the gas if there is one, and otherwise the lowest, preferring those without side reactions. Each saddle has a negative curvature in DFT, and was followed down on both sides. A lower path, or another reaction altogether, may exist.", "zero_point_terms": "They are harmonic, from the vibrations of 15 atoms at and around the reacting bonds, with all the others held. Each is for r²SCAN+rVV10's own states, and needn't suit a method whose value is between others. DFT's are from central differences of 0.03 Å, which soften the turning of an X–H, so that a free H₂'s or HF's reads up to about 200i cm⁻¹. "}, "known_errors": ["This sort of step hasn't been checked against measurements. Where 17 of our saddles' energies from the gas were set against experiments, mostly for small molecules on silicon and metals, r²SCAN+rVV10 was off by 0.38 eV on average (70% of their mean size), and too low in 16. On the same structures the error was 0.30 eV (55%) in rev-vdW-DF2, 0.28 eV (51%) in RPBE. These checks, and any counts of repeated searches, are from calculations in our DFT code, another code. On our DFT code's structures for 81 cases, VASP's barriers and energies differed from that code's by a mean 0.016 eV in r²SCAN+rVV10 (1.4% of their mean size), by 0.009 eV or less in HSE06-D3(BJ) and RPBE (under 1%), and by 0.031 eV in rev-vdW-DF2 (3%). In the 38 quickest of 64 cases that were repeated whole, r²SCAN+rVV10's values differed by a median 0.013 eV (1%). But three of those searches ended with another path or site, and had values up to fourfold, or 1.5 eV, apart.", "In 97 random steps of this kind, searched with one potential, a second search with twice the tries found a path more than 0.1 eV lower, or one with no barrier, in 16, where barriers averaged 0.9 eV. Three slower ones hadn't ended, and neither search can find a mechanism that wasn't among its routes.", "In our DFT code, a finer k-mesh moved barriers and reaction energies by under 0.01 eV on average (under 1%), and by 0.17 eV at most.", "Energies are electronic ones, extrapolated to no smearing, with no zero-point, thermal or entropy terms and no spin–orbit coupling. They hold for this slab and coverage, and the slab's size wasn't varied for this case."], "reacting_bonds": {"site_and_mechanism": "towards a Ti atom bonded to five O", "bonds_to_form": ["N165–Ti138"], "bonds_to_break": ["Ti145–N165"]}, "outcome": "One saddle was found on the path.", "values": [{"quantity": "barrier", "definition": "The energy of the saddle less that of the surface before the step. The path itself starts 0.25 eV above the latter, and no barrier between those two was calculated.", "eV": {"r²SCAN+rVV10": 1.46, "HSE06-D3(BJ)": 1.56, "rev-vdW-DF2": 1.39, "RPBE": 1.52, "r²SCAN+rVV10 on a finer k-mesh": 1.43}, "agreement": "The slab's 3 methods with dispersion span 0.17 eV, or 12% of r²SCAN+rVV10's value.", "zero_point_term_to_add_eV": {"r²SCAN+rVV10": -0.03}}, {"quantity": "reverse barrier", "definition": "The energy of the saddle less that of the path's end.", "eV": {"r²SCAN+rVV10": 0.35, "HSE06-D3(BJ)": 0.34, "rev-vdW-DF2": 0.33, "RPBE": 0.23, "r²SCAN+rVV10 on a finer k-mesh": 0.35}, "agreement": "The slab's 3 methods with dispersion span 0.02 eV, or 6% of r²SCAN+rVV10's value.", "zero_point_term_to_add_eV": {"r²SCAN+rVV10": -0.02}}, {"quantity": "reaction energy", "definition": "The energy of the path's end less that of the surface before the step. It's negative where the step releases energy. The product is the minimum in which this path ends, and may not be the lowest.", "eV": {"r²SCAN+rVV10": 1.11, "HSE06-D3(BJ)": 1.22, "rev-vdW-DF2": 1.06, "RPBE": 1.29, "r²SCAN+rVV10 on a finer k-mesh": 1.08}, "agreement": "The slab's 3 methods with dispersion agree on the sign, and span 0.16 eV, or 14% of r²SCAN+rVV10's value. RPBE, without dispersion, has the same sign as r²SCAN+rVV10.", "zero_point_term_to_add_eV": {"r²SCAN+rVV10": -0.01}}, {"quantity": "reaction energy to the lowest product found", "definition": "The same equation's energy, to the lowest product of a separate search over sites and conformers, which a learned potential proposed and DFT relaxed. No path to that product was calculated. This case's series take this value. Its route or site, before it relaxed: towards a Ti atom bonded to one N and five O, with the Ti brought to an O atom bonded to two Ti. In it O144 is bonded to Ti145, Ti138 and Ti120; Ti145 is bonded to O141, O144, N165, N156 and O123; N174 is bonded to C173, C175 and Ti136.", "eV": {"r²SCAN+rVV10": 0.04, "HSE06-D3(BJ)": 0.11, "rev-vdW-DF2": 0.07, "RPBE": 0.09, "r²SCAN+rVV10 on a finer k-mesh": 0.01}, "agreement": "The slab's 3 methods with dispersion agree on the sign, and span 0.07 eV. RPBE, without dispersion, has the same sign as r²SCAN+rVV10."}], "notes": ["No rate is given, since the barrier or the vibrations that were calculated don't support one.", "HSE06-D3(BJ)'s exact exchange is on VASP's coarser grid (PRECFOCK = Fast). "], "states": {"about": "All of these are r²SCAN+rVV10's, unless a key names another method. An atom's number is its place in the cell, and a bonded neighbour is any atom within about 1.3 times the sum of the covalent radii, which at a saddle can be a mere contact. Energies count from the surface before the step, with any arriving gas far away. An imaginary wavenumber is from DFT's curvature along a direction that the optimiser's model gave, so its size is roughly a lower limit. A slab's gap and edges are those of the whole thin slab at its k-points, surface states and underside included, so they aren't the material's own. The dipole is the whole cell's, and is positive where its positive end is on top. Bader's charges are from VASP's smooth valence density, in basins that critic2 found, and in tests lay up to 0.23 e from those of our DFT code (about 6% of Si's, and 10% of H's). ", "in_order": [{"state": "the surface before the step", "is": "a minimum", "energy_eV": 0.0, "lengths_Å": {"N165–Ti138": 4.73, "Ti145–N165": 1.89}, "bonded_neighbours_Å": {"Ti138": "O114 1.78, O144 1.85, O129 1.92, O132 1.96, O121 1.98", "Ti145": "N165 1.89, N156 2.15, N174 2.17, O142 1.91, O139 1.95, O127 2.23", "N165": "C164 1.44, C166 1.45, Ti145 1.89"}, "bader_charges_e": {"Ti138": 2.27, "Ti145": 2.2, "N165": -1.23}, "gap_eV": {"r²SCAN+rVV10": 1.35, "HSE06-D3(BJ)": 2.28}, "band_edges_from_the_vacuum_eV": {"r²SCAN+rVV10": {"highest_filled": -4.89, "lowest_empty": -3.54}, "HSE06-D3(BJ)": {"highest_filled": -5.46, "lowest_empty": -3.18}}, "dipole_e_Å": 0.9}, {"state": "the path's start", "is": "a minimum", "energy_eV": 0.25, "lengths_Å": {"N165–Ti138": 4.14, "Ti145–N165": 1.89}}, {"state": "the saddle", "is": "a saddle", "energy_eV": 1.46, "lengths_Å": {"N165–Ti138": 2.03, "Ti145–N165": 3.03}, "angles_deg": {"Ti145–N165–Ti138": 107}, "bonded_neighbours_Å": {"Ti138": "O144 1.87, O129 1.91, O132 1.98, O121 2.03, O114 2.20, N165 2.03", "Ti145": "O127 1.86, O139 1.88, O142 1.89, N156 2.12, N174 2.14", "N165": "C164 1.46, C166 1.46, Ti138 2.03"}, "bader_charges_e": {"Ti138": 2.28, "Ti145": 2.2, "N165": -1.22}, "gap_eV": {"r²SCAN+rVV10": 1.35, "HSE06-D3(BJ)": 2.26}, "dipole_e_Å": 0.8, "other_bonds_since_the_reactants": "O114–Ti138 lengthened by over a fifth"}, {"state": "the path's end", "is": "a minimum", "energy_eV": 1.11, "lengths_Å": {"N165–Ti138": 1.95, "Ti145–N165": 3.69}, "bonded_neighbours_Å": {"Ti138": "O144 1.86, O129 1.91, O132 2.03, O121 2.06, O114 2.16, N165 1.95", "Ti145": "O127 1.83, O139 1.90, O142 1.92, N156 2.06, N174 2.09", "N165": "C164 1.42, C166 1.45, Ti138 1.95"}, "bader_charges_e": {"Ti138": 2.28, "Ti145": 2.18, "N165": -1.23}, "gap_eV": {"r²SCAN+rVV10": 1.41, "HSE06-D3(BJ)": 2.32}, "dipole_e_Å": 0.9, "other_bonds_since_the_reactants": "O114–Ti138 lengthened by over a fifth"}]}, "structures": {"about": "Positions in Å of the reacting groups and the atoms that hold them, with the vacuum along +z. The slab is periodic in its plane, so two bonded atoms may be printed a cell apart. The minima and saddles are r²SCAN+rVV10's.", "the path's start": "O114 -0.01 7.21 16.42; O121 -0.01 4.41 17.12; O127 -0.01 0.61 18.15; O129 1.81 5.72 18.22; O132 -1.87 5.70 18.20; Ti138 0.00 6.23 17.91; O139 1.39 2.87 18.75; O142 -1.46 2.83 18.75; O144 0.00 7.87 18.76; Ti145 -0.03 2.21 19.85; N156 1.73 0.95 20.21; C164 1.00 4.33 21.63; N165 -0.15 3.61 21.11; C166 -1.37 4.29 21.50; N174 -1.75 0.87 20.19", "the saddle": "O114 -0.02 7.21 16.52; O121 0.00 4.45 17.15; O127 -0.01 0.79 18.24; O129 1.88 5.71 18.25; O132 -1.93 5.72 18.10; Ti138 0.00 6.05 18.39; O139 1.46 2.92 18.72; O142 -1.53 2.88 18.70; O144 0.00 7.85 18.90; Ti145 -0.02 2.11 19.54; N156 1.65 1.05 20.29; C164 0.87 5.21 21.11; N165 -0.22 5.08 20.15; C166 -1.48 5.19 20.87; N174 -1.70 1.01 20.27", "the path's end": "O114 0.01 7.23 16.51; O121 0.01 4.48 17.18; O127 -0.01 0.65 18.22; O129 1.87 5.71 18.26; O132 -1.94 5.75 18.08; Ti138 0.02 6.15 18.38; O139 1.41 2.84 18.69; O142 -1.41 2.87 18.72; O144 -0.05 7.95 18.85; Ti145 0.01 1.89 19.56; N156 1.70 0.96 20.29; C164 0.48 4.53 20.96; N165 -0.22 5.51 20.21; C166 -1.41 5.98 20.90; N174 -1.71 0.97 20.28"}, "run_times": ["search for the lowest product with the learned potential PET-MAD and D3(BJ), 2 runs (181 atoms): 1,053 to 1,090 s each on 16 vCPUs (AMD EPYC, Intel Xeon).", "first guesses at the step's saddles with the learned potential PET-MAD and D3(BJ), 2 runs (181 atoms): 917 to 1,343 s each on 16 vCPUs (AMD EPYC, Intel Xeon).", "relaxations with a learned potential, and not DFT, 2 runs (181 atoms): 53 to 77 s each on one shared H100.", "checks of the proposed structures with the learned potential PET-MAD and D3(BJ), 3 runs (181 atoms): 37 to 230 s each on 8 vCPUs (AMD EPYC, Intel Xeon).", "r²SCAN+rVV10 relaxation in VASP, with the learned potential PET-MAD choosing the steps, 7 runs (144 to 181 atoms): 1,127 to 6,395 s each on 32 vCPUs (AMD EPYC, Intel Xeon).", "r²SCAN+rVV10 single point in VASP, after a rough start in RPBE, 14 runs (144 to 181 atoms): 487 to 19,979 s each on 32 vCPUs (AMD EPYC, Intel Xeon).", "r²SCAN+rVV10 relaxation of a molecule in VASP, with the learned potential PET-MAD choosing the steps, 2 runs (37 atoms): 984 to 5,798 s each on 8 vCPUs (AMD EPYC).", "r²SCAN+rVV10 single point of a molecule in VASP, after a rough start in RPBE (37 atoms): 748 s on 8 vCPUs (AMD EPYC).", "search for the step's paths with the learned potential PET-MAD and D3(BJ) (181 atoms): 6,029 s on 16 vCPUs (Intel Xeon).", "searches for saddles and their ends with a learned potential, and not DFT, 3 runs (181 atoms): 42 to 303 s each on one shared H100.", "turning groups about their bonds, with no energies: 4 s on 4 vCPUs (AMD EPYC).", "r²SCAN+rVV10 search for saddles and their ends in VASP, with the learned potential PET-MAD choosing the steps (181 atoms): 13,204 s on 32 vCPUs (Intel Xeon).", "rev-vdW-DF2 single point in VASP, after a rough start in RPBE, 4 runs (181 atoms): 462 to 2,236 s each on 16 vCPUs (AMD EPYC, Intel Xeon).", "RPBE single point in VASP, after a rough start in RPBE, 4 runs (181 atoms): 467 to 1,074 s each on 16 vCPUs (AMD EPYC, Intel Xeon).", "HSE06-D3(BJ) single point in VASP, after a rough start in RPBE, 4 runs (181 atoms): 2,243 to 6,367 s each on 32 vCPUs (AMD EPYC, Intel Xeon).", "r²SCAN+rVV10 force constants by finite differences in VASP, 3 runs (181 atoms): 10,618 to 20,991 s each on 32 vCPUs (AMD EPYC, Intel Xeon)."]}